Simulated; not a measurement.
{"step": "CH3C(CH2)CH3* → CH3C(CH2)CH2* + H*", "face": "Al₃Sc(111)", "about": "Part of a network of reactions for the thermal atomic layer deposition of Al3Sc on itself. The slab was cut from the crystal at rev-vdW-DF2's lattice (a = 4.094 Å), and is 7.3 Å thick, with its lowest 50% of atoms held and Al and Sc outermost. In rev-vdW-DF2 it had the lowest surface energy of 9 endings of 5 low-index faces that aren't polar, each in its smallest cell, at chemical potentials midway between those of the film's equilibria with its two neighbouring solids. In rev-vdW-DF2's tests of this slab with Cl, CO and an adatom, a finer k-mesh than the energies' moved an energy of adsorption by up to 0.03 eV (2.3%), a wider cell (where the site was the same) by 0.04 eV (2.8%), and more held layers by 0.11 eV (7.6%), where the percentages are of those energies' mean size.", "method": "Plane-wave PAW DFT in our DFT code. rev-vdW-DF2 made the structures and vibrations, from starts that learned potentials proposed, and r²SCAN+rVV10, optB88-vdW and RPBE are single points on those structures. optB88-vdW is close kin to rev-vdW-DF2, so their agreement shows little, and RPBE has no dispersion, so it binds large fragments too weakly. A star marks what is adsorbed. Each fragment is alone in its cell on a clean face, where a film that grows is crowded and rough. Energies are electronic, with no zero-point energy unless they say so. The slab is Al48Sc16, with its lowest 32 atoms held, in a cell of 1.16 nm² by 25 Å, with a dipole correction. Its k-mesh is 2×2 shifted for structures and 3×3 shifted for energies, which are extrapolated from a Gaussian smearing of 0.2 eV. Each energy had a search for lower electronic states. rev-vdW-DF2's also tested for a magnet, and the other methods have spin only where it found one. Wavenumbers are with the slab held still, so by the reduced mass the stretch of a bond to one of its atoms is too low, by up to about half where that atom is much the lighter. Reactants and products are each at their lowest found, and apart, from runs that aren't among those timed here. Free molecules and solids were relaxed in rev-vdW-DF2 too, in cells and meshes of their own, and each method has one cutoff for them and the slab. Atoms count as bonded within 1.22 times the sum of their covalent radii plus 0.1 Å, and hollows of different stacking aren't told apart.", "search": "The learned potential PET-MAD began 18 scans and 40 guesses with the bonds half made, and refined the lowest, which it also tried at 24 other places. Another learned potential climbed from 32 copies of the lowest tops. DFT tried 3 of the lowest paths, and a lower one may exist. Moves between sites and conformers are taken to be faster than the step. One calculator jumped between all these structures, which is the likely cause of any warning on its trajectory's energy.", "known_errors": ["Against 15 barriers of small molecules on Ru, Rh, Ir and NiAl, derived from measurements (three are those of functionals that match molecular beams, one of them RPBE), the mean absolute error was 0.41 eV (46% of the mean size) in rev-vdW-DF2, 0.50 (55%) in r²SCAN+rVV10, 0.35 (39%) in optB88-vdW and 0.16 (18%) in RPBE. On average rev-vdW-DF2 put the 7 from the gas 0.56 eV (77%) too low, the 5 splittings on the surface 0.29 eV (31%) too low and the 3 recombinations 0.28 eV (22%) too high. In rev-vdW-DF2, 29 differences between them of over 0.2 eV (0.87 on average) were 58% off, and 86% had the right sign. So rev-vdW-DF2 missed our pass mark (0.2 eV and 25%, with differences under 50% off and 85% right in sign). RPBE met it. Trends between faces are barely tested. No measured case had a halogen, a precursor or a large ligand, or was on Mo or a silicide.", "A random 162 steps were searched again on PET-MAD alone, about three times as hard and from another seed. In rev-vdW-DF2 its top was over 0.1 eV lower (about 14% of a typical barrier) in 24, and that much higher in 11. Only 10 of the lower ones were converged saddles that lead to the products, and those were at most 0.5 eV lower.", "As a test of the program alone, VASP made r²SCAN+rVV10 single points on the same structures for 1099 steps of smaller fragments without spin. Its barriers differed from our DFT code's by a mean 0.004 eV (0.6% of their mean size), and by at most 0.03."], "outcome": "The top is a saddle that was converged on DFT's forces, with a negative curvature along its mode. DFT relaxations from its two sides gave the structures before and after it. Those could stop at 0.05 eV/Å, so either may be a shelf and no true minimum.", "top_above_the_reactants_eV": {"rev-vdW-DF2": 0.5, "r²SCAN+rVV10": 0.52, "optB88-vdW": 0.58, "RPBE": 0.84, "range": "0.34 eV, 56% of their mean size (0.08 eV without RPBE)"}, "top_above_the_free_molecule_eV": {"rev-vdW-DF2": -0.13, "r²SCAN+rVV10": -0.16, "optB88-vdW": -0.11, "RPBE": 0.91, "range": "1.07 eV, 327% of their mean size (0.05 eV without RPBE)", "signs": "differ, but only by RPBE's"}, "reaction_energy_eV": {"rev-vdW-DF2": -0.18, "r²SCAN+rVV10": -0.21, "optB88-vdW": -0.15, "RPBE": 0.16, "range": "0.37 eV, 211% of their mean size (0.06 eV without RPBE)", "signs": "differ, but only by RPBE's"}, "rates": {"about": "By transition-state theory, at kT/h over the highest in free energy of the top and the two sides, with no tunnelling, diffusion or count of equivalent paths. Where two fragments meet, a constant is per site, and is to be multiplied by both coverages. The adsorbate's atoms vibrate harmonically on a rigid slab, with imaginary modes and those under 50 cm⁻¹ raised to that, which understates the entropy of what is loosely bound.", "°C": [200, 300, 400], "forward": {"rev-vdW-DF2_zero_point_change_to_the_top_eV": -0.17, "rev-vdW-DF2_prefactor_over_the_top_at_300_°C_per_s": "2.8e+11", "log10_rate_constant_per_s": {"rev-vdW-DF2": [7.9, 8.6, 9.0], "r²SCAN+rVV10": [7.8, 8.4, 8.9], "optB88-vdW": [7.1, 7.9, 8.4], "RPBE": [4.3, 5.6, 6.5], "range": [3.6, 3.0, 2.5], "range_without_RPBE": [0.8, 0.7, 0.6]}}, "backward": {"rev-vdW-DF2_zero_point_change_to_the_top_eV": -0.03, "rev-vdW-DF2_prefactor_over_the_top_at_300_°C_per_s": "4.8e+12", "log10_rate_constant_per_s": {"rev-vdW-DF2": [5.7, 6.9, 7.8], "r²SCAN+rVV10": [5.2, 6.5, 7.5], "optB88-vdW": [5.1, 6.4, 7.4], "RPBE": [5.6, 6.9, 7.8], "range": [0.6, 0.5, 0.4], "range_without_RPBE": [0.6, 0.5, 0.4]}}, "from_the_gas": {"about": "Of an ideal gas that is trapped at every collision, and then either leaves or takes this step, on 15 sites a nm².", "collisions_per_site_and_s_at_10_Pa": [11000.0, 9800.0, 9000.0], "log10_chance_per_collision": {"rev-vdW-DF2": [-1.9, -2.3, -2.5], "r²SCAN+rVV10": [-1.6, -2.0, -2.3], "optB88-vdW": [-2.1, -2.5, -2.6], "RPBE": [-12.9, -11.4, -10.2], "range": [11.3, 9.4, 7.9], "range_without_RPBE": [0.5, 0.5, 0.3]}}}, "in_rev-vdW-DF2": {"apart": {"CH3C(CH2)CH3*": "no bond to the slab", "CH3C(CH2)CH2*": "C to 1 Al and 1 Sc; C to 1 Sc (×2)", "H*": "H to 2 Al and 1 Sc"}, "along_the_path": {"before": {"eV_against_the_top_on_the_structures_mesh": -0.44, "parting_C9–H12_Å": 1.12, "bonded": "C to 1 Al and 1 Sc (×2); C to 1 Sc"}, "top": {"eV_against_the_top_on_the_structures_mesh": 0.0, "parting_C9–H12_Å": 1.52, "bonded": "C to 1 Al and 1 Sc; C to 1 Sc (×2); H to 1 Al and 1 Sc"}, "after": {"eV_against_the_top_on_the_structures_mesh": -0.44, "parting_C9–H12_Å": 2.51, "bonded": "C to 1 Al and 1 Sc; C to 1 Sc (×2); H to 2 Al and 1 Sc"}}, "at_the_top": {"bonds_to_the_slab_Å": {"C1–Al(s)": [2.3], "C1–Sc(s)": [2.6], "C4–Sc(s)": [2.46], "C9–Sc(s)": [2.56], "H12–Sc(s)": [1.99], "H12–Al(s)": [2.01]}, "own_bonds_Å": {"C1–C4": 1.46, "C4–C5": 1.51, "C4–C9": 1.42}, "bader_charge_e": -1.08, "bader_charges_e": {"C1": -0.54, "C4": -0.12, "C5": 0.03, "C9": -0.13}, "work_function_eV": {"clean": 4.43, "with_it": 3.89}, "d_band_centre_of_the_bonded_atoms_when_clean_eV": 1.95, "largest_move_of_a_slab_atom_Å": 0.28, "wavenumbers_cm-1": "957i 72 87 128 172 217 242 319 368 390 405 522 641 789 882 933 988 994 1031 1052 1094 1278 1334 1351 1357 1395 1419 1426 1456 2890 2928 2961 2992 2996 3006 3077", "structure_Å": "C1 0.00 0.00 2.01; H2 0.09 1.03 2.38; H3 -0.99 -0.41 2.25; C4 1.12 -0.82 2.45; C5 2.32 -0.16 3.09; H6 2.54 0.83 2.66; H7 2.11 -0.01 4.17; H8 3.23 -0.77 3.00; C9 1.00 -2.23 2.51; H10 0.00 -2.66 2.59; H11 1.76 -2.77 3.08; H12 1.35 -3.00 1.25; Sc(s) 0.98 -1.43 0.08; Al(s) -0.42 1.09 0.03; Al(s) 2.52 -3.96 -0.07"}}, "notes": ["No barrier was sought between the gas and its adsorbed state."], "run_times": ["a search for a fragment's poses with the learned potential PET-MAD (76 atoms): 598 s on 16 vCPUs (Intel Xeon).", "a search for a step's saddles with the learned potential PET-MAD (76 atoms): 664 s on 16 vCPUs (AMD EPYC).", "rev-vdW-DF2 search for a saddle and its ends in our DFT code, with the learned potential PET-MAD choosing the steps (76 atoms): 494 s on 16 vCPUs (AMD EPYC).", "rev-vdW-DF2 relaxation of a slab in our DFT code (64 atoms): 17 s on 16 vCPUs (AMD EPYC).", "rev-vdW-DF2 single point on a slab in our DFT code, with a search for lower electronic states, 3 runs (64 to 76 atoms): 14 to 161 s each on 16 vCPUs (AMD EPYC).", "r²SCAN+rVV10 single point on a slab in our DFT code, with a search for lower electronic states, 2 runs (64 to 76 atoms): 59 to 77 s each on 16 vCPUs (AMD EPYC).", "optB88-vdW single point on a slab in our DFT code, with a search for lower electronic states, 2 runs (64 to 76 atoms): 23 to 27 s each on 16 vCPUs (AMD EPYC).", "RPBE single point on a slab in our DFT code, with a search for lower electronic states, 2 runs (64 to 76 atoms): 12 to 25 s each on 16 vCPUs (AMD EPYC).", "searches for saddles and their ends with a learned potential, and not DFT (76 atoms): 19 s on one shared H100.", "rev-vdW-DF2 force constants of an adsorbate by finite differences in our DFT code, 2 runs (76 atoms): 298 to 366 s each on 16 vCPUs (AMD EPYC)."]}